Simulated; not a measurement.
{"material": "amorphous Al₀.₈Si₀.₂O₁.₆ on InSb", "family": "amorphous insulators on silicon, germanium and other cubic channels", "design": {"channel": "InSb", "host": "Al", "guest": "Si", "share": 0.2, "nitrogen": 0}, "what": "one cell of amorphous Al₀.₈Si₀.₂O₁.₆", "formula": "Al36O72Si9", "method": "Quenched from the melt with the learned potential PET-MAD, which also gave the vibrations, and relaxed with its cell in r²SCAN (our DFT code). The gap with vibrations is from one snapshot, so its difference from the gap at rest is noisy. A gap is at Γ. It passes over one filled level for every 20 anions, and up to as many empty ones that are spread over fewer than ten atoms. Our DFT code is version 0.2.0, and VASP is version 6.6.1, in our patched build r10. PET-MAD gives forces in two ways, as the gradient of its energy and by a quicker direct prediction, which needn't agree with it. This cell was quenched with the gradient, and the glasses in the method's own check against measurements with the direct forces. The optical permittivity is from r²SCAN in VASP.", "check_against_measurements": {"summary": "This method failed its check, against internal photoemission from one group on 12 channels and photoemission from seven groups on silicon. Between channels, a change in the insulator's conduction edge over the channel's valence edge was 0.68 eV off (root mean square), where 0.5 was allowed and predicting no change gives 0.70. A change of insulator was 0.69 eV off for electrons, against 0.64, and 0.87 for holes, against 0.92. Without silica, both were about twice as far off as predicting no change. Against internal photoemission, the conduction edges of insulators other than silica lay 0.5 eV too low on silicon, on average, and 0.5 eV too high on germanium. Barriers for holes were 0.7 eV too high on average, and Al₂O₃'s and HfO₂'s on silicon 0.9 to 2.3 eV too high. Nine of the alloy channels weren't compared, SiGe among them. The channel's gap, which the barrier for electrons subtracts, is unchecked, as are the density, the permittivity and the bonds.", "properties": {}}, "caveats": ["By our own rule, a cell is partly crystallised if its cations' strongest Bragg peak is over half a perfect crystal's. Glassy ones have 0.15 to 0.4 of it, and some lie between.", "The hybrid's gaps of these glasses can miss those of real films by about 2 eV either way. Silica's is 9.9 eV against a measured 8.9 (Afanas'ev and Stesmans, 2000)."], "quench_ps": 14.1, "partly_crystallised": false, "density_g_cm3": 2.522, "optical_permittivity_zz": 2.4, "gap_ev": {"r2scan": 4.199, "hse06": 5.312, "dielectric_dependent_pbe0": 7.732, "dielectric_dependent_pbe0_with_vibrations": 7.494}, "cations": {"Al": {"anions_around": 4.222, "median_bond_angstrom": 1.793}, "Si": {"anions_around": 4.0, "median_bond_angstrom": 1.63}}, "largest_force_left_ev_angstrom": 0.024, "structure_from_learned_potential": {"lattice_angstrom": [[11.652, 0.0, 0.0], [0.0, 11.652, 0.0], [0.0, 0.0, 11.652]], "sites_fractional": [["O", 0.2136, 0.9147, 0.8487], ["O", 0.846, 0.3936, 0.4569], ["O", 0.3089, 0.3666, 0.554], ["O", 0.2361, 0.1343, 0.5121], ["Al", 0.1856, 0.8845, 0.3194], ["Al", 0.7785, 0.0575, 0.5062], ["Al", 0.2697, 0.7887, 0.7975], ["Al", 0.5433, 0.6224, 0.4925], ["O", 0.2152, 0.2859, 0.3288], ["O", 0.928, 0.43, 0.8482], ["O", 0.7696, 0.7579, 0.2447], ["Al", 0.7646, 0.8136, 0.1106], ["Si", 0.351, 0.4904, 0.6099], ["O", 0.4234, 0.7743, 0.8213], ["Al", 0.8336, 0.3605, 0.1782], ["Al", 0.5306, 0.1923, 0.4377], ["Al", 0.3978, 0.6816, 0.9407], ["O", 0.1284, 0.4767, 0.3575], ["O", 0.0429, 0.8705, 0.2676], ["Al", 0.7661, 0.7746, 0.3867], ["O", 0.6303, 0.75, 0.4548], ["Al", 0.5217, 0.8921, 0.8239], ["O", 0.0734, 0.0302, 0.4084], ["Al", 0.5227, 0.8515, 0.4888], ["O", 0.4156, 0.1573, 0.3475], ["O", 0.8364, 0.6458, 0.4472], ["Al", 0.5144, 0.5041, 0.7917], ["Si", 0.3651, 0.8001, 0.1534], ["O", 0.4309, 0.6891, 0.0922], ["O", 0.4638, 0.5435, 0.9389], ["O", 0.3079, 0.4994, 0.1113], ["O", 0.4799, 0.0904, 0.1462], ["O", 0.7469, 0.7026, 0.0022], ["Al", 0.8963, 0.2613, 0.4889], ["O", 0.2255, 0.7734, 0.6577], ["O", 0.4047, 0.4726, 0.3714], ["O", 0.2546, 0.6668, 0.8915], ["O", 0.779, 0.7415, 0.6398], ["O", 0.9158, 0.8218, 0.0581], ["Al", 0.0014, 0.9224, 0.1292], ["Al", 0.4242, 0.0155, 0.2795], ["Al", 0.0195, 0.4393, 0.0042], ["O", 0.7906, 0.9958, 0.6558], ["Si", 0.2267, 0.9546, 0.9801], ["O", 0.467, 0.8869, 0.1911], ["O", 0.4641, 0.9515, 0.4068], ["O", 0.506, 0.9436, 0.9577], ["O", 0.4537, 0.0108, 0.7475], ["Al", 0.9035, 0.6825, 0.9957], ["O", 0.1131, 0.9766, 0.0502], ["Al", 0.8377, 0.3115, 0.9052], ["Al", 0.7934, 0.1358, 0.7244], ["Si", 0.5336, 0.437, 0.3279], ["O", 0.9565, 0.2863, 0.2631], ["O", 0.5402, 0.4641, 0.1918], ["O", 0.3171, 0.2822, 0.0682], ["O", 0.4863, 0.53, 0.6063], ["O", 0.631, 0.0909, 0.4954], ["Al", 0.2663, 0.1497, 0.36], ["Al", 0.2083, 0.5337, 0.8357], ["O", 0.8978, 0.3531, 0.0393], ["Al", 0.2814, 0.7196, 0.5231], ["O", 0.8096, 0.1919, 0.5886], ["Al", 0.8629, 0.1619, 0.2452], ["O", 0.5815, 0.9107, 0.6171], ["O", 0.8782, 0.6554, 0.842], ["O", 0.6221, 0.53, 0.3987], ["O", 0.9196, 0.0296, 0.2027], ["Al", 0.5496, 0.0705, 0.635], ["O", 0.7537, 0.2356, 0.1846], ["O", 0.636, 0.1536, 0.7468], ["O", 0.3007, 0.8503, 0.0396], ["Al", 0.7169, 0.8682, 0.6753], ["Al", 0.7887, 0.5058, 0.3828], ["O", 0.087, 0.9925, 0.6227], ["O", 0.1121, 0.3798, 0.1254], ["Al", 0.0878, 0.3596, 0.2763], ["O", 0.8987, 0.5529, 0.6461], ["O", 0.3062, 0.0724, 0.9672], ["O", 0.461, 0.1819, 0.5761], ["O", 0.1734, 0.4266, 0.938], ["O", 0.2881, 0.1938, 0.7469], ["Al", 0.107, 0.8489, 0.5874], ["Al", 0.3199, 0.2219, 0.6085], ["Si", 0.0982, 0.0952, 0.5306], ["Al", 0.3695, 0.1062, 0.8291], ["Al", 0.2607, 0.43, 0.4042], ["Al", 0.5578, 0.9688, 0.09], ["O", 0.0319, 0.2149, 0.5382], ["O", 0.5778, 0.3171, 0.3764], ["O", 0.8708, 0.1869, 0.8349], ["Si", 0.9485, 0.5475, 0.7754], ["Al", 0.7206, 0.691, 0.8502], ["O", 0.4822, 0.1898, 0.911], ["O", 0.8068, 0.4902, 0.2381], ["Al", 0.4047, 0.1679, 0.0441], ["O", 0.1911, 0.823, 0.4586], ["O", 0.6656, 0.8337, 0.8131], ["O", 0.5214, 0.3578, 0.7682], ["O", 0.6977, 0.9423, 0.1071], ["O", 0.277, 0.7801, 0.2542], ["Al", 0.4516, 0.5301, 0.0958], ["Si", 0.2379, 0.393, 0.0637], ["O", 0.9934, 0.7559, 0.5786], ["O", 0.6875, 0.3113, 0.9095], ["O", 0.4301, 0.7307, 0.5087], ["Si", 0.8838, 0.6739, 0.5791], ["O", 0.3309, 0.5009, 0.7477], ["O", 0.0008, 0.5817, 0.0297], ["Al", 0.9471, 0.9733, 0.3454], ["Si", 0.5856, 0.2573, 0.836], ["O", 0.8274, 0.9139, 0.4292], ["O", 0.0836, 0.5685, 0.7678], ["O", 0.6317, 0.5921, 0.7911], ["O", 0.269, 0.5697, 0.5294], ["O", 0.2655, 0.015, 0.284], ["O", 0.8615, 0.1254, 0.3942]]}, "structure_after_r2scan": {"lattice_angstrom": [[11.609, -0.047, -0.001], [-0.047, 11.267, 0.008], [-0.001, 0.008, 11.961]], "sites_fractional": [["O", 0.2036, 0.9093, 0.8552], ["O", 0.8359, 0.3953, 0.4571], ["O", 0.3121, 0.3668, 0.5516], ["O", 0.2368, 0.1312, 0.5186], ["Al", 0.188, 0.862, 0.3139], ["Al", 0.7902, 0.057, 0.5174], ["Al", 0.2665, 0.7878, 0.7945], ["Al", 0.5391, 0.6282, 0.4724], ["O", 0.2026, 0.2794, 0.3289], ["O", 0.9297, 0.4267, 0.8523], ["O", 0.7857, 0.7641, 0.2476], ["Al", 0.7705, 0.8161, 0.1158], ["Si", 0.3559, 0.4959, 0.6039], ["O", 0.4185, 0.773, 0.8275], ["Al", 0.8297, 0.3659, 0.1754], ["Al", 0.5254, 0.1625, 0.4326], ["Al", 0.3864, 0.6819, 0.9478], ["O", 0.134, 0.4837, 0.3523], ["O", 0.0444, 0.8735, 0.2721], ["Al", 0.777, 0.7777, 0.3859], ["O", 0.634, 0.7561, 0.4396], ["Al", 0.5219, 0.8897, 0.8361], ["O", 0.0839, 0.0614, 0.398], ["Al", 0.5338, 0.8676, 0.4715], ["O", 0.3941, 0.1603, 0.3491], ["O", 0.8368, 0.6423, 0.448], ["Al", 0.5032, 0.5009, 0.806], ["Si", 0.365, 0.7924, 0.1531], ["O", 0.4378, 0.6854, 0.092], ["O", 0.4481, 0.5341, 0.9442], ["O", 0.3001, 0.5058, 0.1134], ["O", 0.4787, 0.0956, 0.1449], ["O", 0.7513, 0.7065, 0.004], ["Al", 0.8989, 0.2696, 0.4978], ["O", 0.2297, 0.7887, 0.6539], ["O", 0.4018, 0.4669, 0.367], ["O", 0.2482, 0.6628, 0.8863], ["O", 0.7685, 0.7306, 0.6333], ["O", 0.9198, 0.8299, 0.0603], ["Al", 0.0037, 0.9299, 0.1367], ["Al", 0.4205, 0.0254, 0.273], ["Al", 0.018, 0.4403, 0.0021], ["O", 0.789, 0.9872, 0.6619], ["Si", 0.2263, 0.9505, 0.9818], ["O", 0.4616, 0.8862, 0.1953], ["O", 0.5111, 0.9874, 0.3865], ["O", 0.5112, 0.9332, 0.9691], ["O", 0.4627, 0.0097, 0.7565], ["Al", 0.9075, 0.6907, 0.9905], ["O", 0.1202, 0.9795, 0.0599], ["Al", 0.8371, 0.308, 0.9107], ["Al", 0.8005, 0.1287, 0.732], ["Si", 0.5285, 0.4219, 0.3248], ["O", 0.9514, 0.2972, 0.2594], ["O", 0.5326, 0.4474, 0.1904], ["O", 0.3173, 0.2847, 0.0633], ["O", 0.4869, 0.5432, 0.5878], ["O", 0.646, 0.0991, 0.5122], ["Al", 0.2439, 0.1347, 0.3631], ["Al", 0.2094, 0.5256, 0.8283], ["O", 0.8934, 0.3562, 0.0405], ["Al", 0.2851, 0.7295, 0.5231], ["O", 0.8328, 0.1881, 0.603], ["Al", 0.8578, 0.1696, 0.2561], ["O", 0.5769, 0.908, 0.6087], ["O", 0.8774, 0.6575, 0.841], ["O", 0.6172, 0.5253, 0.3878], ["O", 0.9226, 0.0379, 0.2113], ["Al", 0.5586, 0.071, 0.6406], ["O", 0.7483, 0.2377, 0.1899], ["O", 0.6428, 0.1547, 0.7499], ["O", 0.3004, 0.8399, 0.0387], ["Al", 0.7069, 0.8589, 0.6727], ["Al", 0.7806, 0.5056, 0.3774], ["O", 0.0651, 0.9957, 0.6049], ["O", 0.1087, 0.3796, 0.122], ["Al", 0.086, 0.3658, 0.2721], ["O", 0.8929, 0.5424, 0.6511], ["O", 0.3107, 0.0686, 0.9637], ["O", 0.4593, 0.1643, 0.5719], ["O", 0.1726, 0.424, 0.9366], ["O", 0.2935, 0.1956, 0.7443], ["Al", 0.1009, 0.8476, 0.5836], ["Al", 0.3253, 0.2193, 0.6075], ["Si", 0.0965, 0.1093, 0.5287], ["Al", 0.3726, 0.1085, 0.8287], ["Al", 0.2595, 0.4201, 0.4004], ["Al", 0.5586, 0.9678, 0.0973], ["O", 0.0409, 0.2374, 0.5387], ["O", 0.5715, 0.2986, 0.374], ["O", 0.8696, 0.1766, 0.8474], ["Si", 0.9479, 0.5452, 0.7755], ["Al", 0.7177, 0.6888, 0.8582], ["O", 0.4849, 0.1911, 0.9111], ["O", 0.8027, 0.4975, 0.2369], ["Al", 0.407, 0.1698, 0.0399], ["O", 0.1845, 0.8225, 0.4566], ["O", 0.6625, 0.8314, 0.8109], ["O", 0.5216, 0.3556, 0.7652], ["O", 0.6991, 0.9461, 0.1164], ["O", 0.276, 0.7586, 0.2481], ["Al", 0.4472, 0.5218, 0.098], ["Si", 0.2339, 0.3956, 0.0616], ["O", 0.9902, 0.7471, 0.5858], ["O", 0.6873, 0.3165, 0.9109], ["O", 0.4284, 0.7496, 0.4802], ["Si", 0.8777, 0.6645, 0.58], ["O", 0.3395, 0.5025, 0.7421], ["O", 0.0054, 0.5884, 0.0238], ["Al", 0.9566, 0.9841, 0.3493], ["Si", 0.5892, 0.2582, 0.836], ["O", 0.8423, 0.9162, 0.4351], ["O", 0.084, 0.5632, 0.7626], ["O", 0.6234, 0.5881, 0.8073], ["O", 0.2674, 0.578, 0.5352], ["O", 0.2672, 0.9961, 0.2872], ["O", 0.8662, 0.1335, 0.4027]]}, "run_times": ["r²SCAN and HSE06 on the channel's crystal in our DFT code (8 atoms): 59 s on 16 vCPUs (AMD EPYC).", "melt and quench of the insulator on the channel with PET-MAD, 10 runs (308 atoms): 777 to 3,212 s each on 16 vCPUs (AMD EPYC, Intel Xeon).", "r²SCAN relaxation of the stack in our DFT code, 10 runs (308 atoms): 251 to 1,322 s each on 16 vCPUs (AMD EPYC, Intel Xeon).", "melt, quench and vibrations of the glass with PET-MAD, on its energy's gradient, 6 runs (117 atoms): 5,749 to 5,872 s each on 4 vCPUs (AMD EPYC).", "r²SCAN relaxation of the glass in our DFT code, 6 runs (117 atoms): 71 to 146 s each on 16 vCPUs (AMD EPYC).", "levels of the glass in our DFT code, once with HSE06 and twice with dielectric-dependent PBE0, 6 runs (117 atoms): 137 to 496 s each on 16 vCPUs (AMD EPYC, Intel Xeon)."]}